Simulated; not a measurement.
{"formula": "Li2SrUF8", "space_group": "I-4", "property": "Bader charges", "method": {"name": "r²SCAN+U (U = 1 eV on uranium), with Bader's analysis of the density", "program": "our DFT code", "known_error": "In our tests on over 100 crystals, our DFT code's and VASP's mean charges of an element differed by 0.01 e in the median, and by about 0.3 e at most, in perchlorates, where our DFT code's match a calculation with all the electrons."}, "notes": ["A Bader charge is not an oxidation state: in a salt it's usually smaller, and in an alloy it also counts how the atoms share the space.", "Our own script averages the atoms' charges, and gives any maximum of the density on a bond between two like atoms of a non-metal or metalloid to those atoms.", "The values leave out spin–orbit coupling.", "The remaining notes are on the crystal's structure and ground state.", "The ground state's moments on uranium are the spins alone, without the orbital moments that spin–orbit coupling brings. The real moments on uranium, and their order, may be quite different, or they may vanish.", "In our tests on UO₂, CeO₂ and CeF₃, the gap in r²SCAN+U was about 1 to 3 eV too narrow (against the measured gaps in Chen and Kaltsoyannis, J. Phys. Chem. C 126, 11426, 2022; Lukens et al., Chemical Science, 2023; and Itoh et al., Journal of Luminescence, 2009).", "With spin–orbit coupling a gap in r²SCAN+U is usually too narrow, so it needn't be nearer the real one than the gap without.", "r²SCAN+U can choose the wrong magnetic order, or give one to a crystal that really has none."], "caution": "The crystal's structure or ground state is in some doubt; see the notes after the results.", "structure": {"cell": {"a": 5.276, "c": 11.419}, "sites": [["Li", "2a", 0, 0, 0], ["Li", "2c", 0, 0.5, 0.25], ["Sr", "2b", 0, 0, 0.5], ["U", "2d", 0, 0.5, 0.75], ["F", "8g", 0.1416, 0.2716, 0.9123], ["F", "8g", 0.1658, 0.7788, 0.3205]], "relaxed_in": "r²SCAN+U (U = 1 eV on uranium)", "starting_structure": "a calculated one from the Alexandria database"}, "values": {"mean_charges_e": {"Li": 0.92, "Sr": 1.73, "U": 2.92, "F": -0.81}, "mean_basin_volumes_Å3": {"Li": 3.1, "Sr": 15.9, "U": 15.6, "F": 15.1}}, "ground_state": {"method": "r²SCAN+U", "program": "our DFT code", "energy_above_hull_meV_per_atom": 5, "magnetic_order": "ferromagnetic", "kind_of_order_is_decided_in_this_method": false}, "notes_on_the_results": {"notes": ["The remaining notes are on the crystal's structure and ground state.", "The magnetic order is undecided, since the lowest states are too close to rank with confidence.", "An order of the f orbitals strains the crystal by up to 0.4% and shifts atoms by up to 0.03 Å, which is averaged out in the structure that is given."]}, "run_times": {"this_property": ["Our DFT code, r²SCAN+U single point with Bader charges (12 atoms, 300 k-points, spin-polarised): 60 s on 16 vCPUs (Intel Xeon)."]}}